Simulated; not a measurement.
{"formula": "Na3Li5Cl8", "space_group": "R-3m", "property": "relaxed structure and formation energy", "method": {"name": "r²SCAN", "program": "dft", "known_error": "On oxides and halides in our tests, it missed measured formation enthalpies by 0.07 eV per atom and volumes by 1% on average. Its competing phases and elements may have used any of our builds. Put on one zero, their energies agreed within 0.13 meV per atom in nine of ten, but about one magnetic run in fifty ended in another state."}, "notes": ["A learned potential took the relaxation's first steps, and DFT finished it. No distortion of lower symmetry was looked for, except any that an order of spins or orbitals brings, so the crystal may be unstable against one.", "The hull is built from a list of measured and predicted phases of these elements, in the same method. Most of those were relaxed by a learned potential and then loosely by DFT, which in a few left the potential's cell as it was.", "A label such as Li1 counts that element's sites, in the structure's order.", "The formation energy is relative to bcc Na, bcc Li and Cl₂ molecules.", "Our list of phases has no other structure of this formula, so none was compared.", "The gap of a halide in r²SCAN is typically 25 to 35% too narrow, by our tests."], "values": {"formation_energy_eV_per_atom": -2.063, "energy_above_hull_meV_per_atom": 18, "cohesive_energy_eV_per_atom": 3.41, "band_gap_eV": 6.6, "gap_is_direct": true, "least_direct_gap_eV": 6.6, "density_g_per_cm3": 2.15, "volume_Å3_per_atom": 18.74, "magnetic_order": "none", "dimensions_of_bonding": 3, "is_polar": false, "nearest_neighbours_Å": {"Li–Cl": 2.58, "Na–Cl": 2.73}, "neighbours": {"Na": "6 Cl at 2.73 Å [NaCl₆ octahedron, angles 87 to 93°]", "Li1": "6 Cl at 2.66 Å [LiCl₆ octahedron]", "Li2": "6 Cl at 2.66 Å [LiCl₆ octahedron, angles 87 to 93°]", "Li3": "6 Cl (2 at 2.58 and 4 at 2.59 Å) [LiCl₆ octahedron]", "Cl1": "3 Li at 2.58 Å and 3 Na at 2.73 Å", "Cl2": "4 Li (2 at 2.59 and 2 at 2.66 Å) and 2 Na at 2.73 Å"}, "shortest_distances_of_other_pairs_Å": {"Na–Na": 3.75, "Na–Li": 3.75, "Li–Li": 3.75}, "lowest_mixture_of_other_formulas": [{"formula": "LiCl", "space_group": "Fm-3m", "share_of_atoms": 0.625, "formation_energy_eV_per_atom": -2.071, "structure_is_from": "the Materials Project"}, {"formula": "NaCl", "space_group": "Fm-3m", "share_of_atoms": 0.375, "formation_energy_eV_per_atom": -2.098, "structure_is_from": "the Materials Project"}], "energy_above_that_mixture_meV_per_atom": 18}, "structure": {"cell": {"a": 7.497, "c": 18.475}, "sites": [["Na", "9d", 0.5, 0, 0.5], ["Li", "3a", 0, 0, 0], ["Li", "3b", 0, 0, 0.5], ["Li", "9e", 0.5, 0, 0], ["Cl", "6c", 0, 0, 0.2569], ["Cl", "18h", 0.1622, 0.8378, 0.5878]], "relaxed_in": "r²SCAN", "before_relaxation": {"source": "a calculated one from the Alexandria database", "space_group": "R-3m", "cell": {"a": 7.57, "c": 18.685}, "sites": [["Na", "9d", 0.5, 0, 0.5], ["Li", "3a", 0, 0, 0], ["Li", "3b", 0, 0, 0.5], ["Li", "9e", 0.5, 0, 0], ["Cl", "6c", 0, 0, 0.2574], ["Cl", "18h", 0.162, 0.838, 0.5881]]}}, "notes_on_the_results": {"notes": ["Through its 6 Cl, Na shares edges with 4 Na and 8 Li, and corners with 6 Li. Through their 6 Cl, Li1 and Li2 each share edges with 6 Na and 6 Li, and corners with 6 Li (Li–Cl–Li 176°). Through its 6 Cl, Li3 shares edges with 4 Na and 8 Li, and corners with 6 Na.", "The relaxed crystal is itself among the listed phases, one from Alexandria.", "No moments survive from a start with parallel spins.", "The band gap is direct, at Γ."]}, "run_times": {"relaxation_and_ground_state": ["The learned potential PET-MAD, first guess at the structure, which DFT may not use (16 atoms): 11 s on 4 vCPUs (AMD EPYC).", "r²SCAN single point, 2 runs (16 atoms): 9 s (3×3×3 k-mesh, spin-polarised) and 10 s (5×5×5 k-mesh) on 4 vCPUs (Intel Xeon).", "r²SCAN relaxation (16 atoms, 3×3×3 k-mesh, 4 steps): 10 s on 4 vCPUs (Intel Xeon).", "r²SCAN single point with band energies, 2 runs (16 atoms, 3×3×3 k-mesh): 7 s (bands at 14 k-points) and 12 s (bands at 32 k-points) on 4 vCPUs (Intel Xeon).", "Together these used 3.9 vCPU-minutes."]}}